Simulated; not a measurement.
{"formula": "Li2TiO3", "space_group": "C2/c", "property": "band gap", "method": {"name": "HSE06, without phonons or spin–orbit coupling, but for the values that name the coupling", "program": "dft"}, "notes": ["HSE06's band edges were sought on its k-mesh, at points where the ground state's bands lie at or near their edges, and where its own levels pointed to a narrower gap. So a place that symmetry doesn't fix is usually taken from those bands, and is only rough.", "Coordinates of k are in the reciprocal axes of the conventional cell."], "values": {"band_gap_eV": 4.76, "gap_type": "indirect", "valence_top_at": "near k = (0, 0.42, 0)", "conduction_bottom_at": "zone-boundary point k = (0.5, 0.5, −0.5)", "least_direct_gap_eV": 4.96, "least_direct_gap_at": "zone-boundary point k = (0.5, 0.5, −0.5)", "band_gap_with_spin_orbit_eV": 4.76}, "structure": {"cell": {"a": 5.047, "b": 8.761, "c": 9.694, "beta": 100.23}, "sites": [["Li", "4c", 0.25, 0.25, 0], ["Li", "4e", 0, 0.5842, 0.25], ["Li", "8f", 0.2396, 0.4203, 0.4995], ["Ti", "4e", 0, 0.2494, 0.25], ["Ti", "4e", 0, 0.9172, 0.25], ["O", "8f", 0.1057, 0.0842, 0.1365], ["O", "8f", 0.1389, 0.406, 0.1341], ["O", "8f", 0.1401, 0.2371, 0.6364]], "relaxed_in": "r²SCAN", "starting_structure": "a measured one from the Crystallography Open Database"}, "ground_state": {"method": "r²SCAN", "program": "dft", "energy_above_hull_meV_per_atom": 0, "band_gap_eV": 3.56, "magnetic_order": "none"}, "notes_on_the_results": {"notes": ["Spin–orbit coupling doesn't change the gap in r²SCAN on this structure, and so is taken not to change HSE06's."], "on_the_method": {"known_error": "In our tests on 35 oxides of early transition metals to which it gave over 4 eV, HSE06's gap was always wider than the measured one, mostly an edge of absorption, by 1.0 eV on average."}}, "run_times": {"this_property": ["HSE06 single point with band energies (24 atoms, 30 k-points, bands at 7 k-points): 19 s on 16 vCPUs (AMD EPYC).", "r²SCAN+SOC single point with band energies (24 atoms, 50 k-points, with a search for the band edges over many further k-points): 19 s on 16 vCPUs (AMD EPYC).", "Together these used 10 vCPU-minutes.", "Of these, the runs added for a study of the band edges with spin–orbit coupling (methods run: r²SCAN+SOC) used 5.1 vCPU-minutes.", "A calculation may also rest on runs that weren't added for it."]}}